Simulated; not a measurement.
{"formula": "Ba2MgGa2P4", "space_group": "C2/m", "property": "point defect", "of": {"defect": "La on Ba's site"}, "method": {"name": "DD-RSH-CAM supercell at one k-point, with the atoms held where r²SCAN left them after a search in PBEsol, and corrected for its size", "program": "VASP 6.6.1, with our DFT code for the band gap and the permittivities, and pydefect 0.10.1 for the correction", "known_error": "Seventeen donors' levels were 0.19 eV from measured ones on average, but the six deeper than 0.1 eV were 0.4 off and the worst 1.7."}, "notes": ["Charges from +1 to −1 were calculated, in a supercell of 54 atoms whose images lie 10.6 Å apart. There, at one mean-value k-point, away from Γ, VASP relaxed ten defect structures with PBEsol, and then, with r²SCAN, the best at each charge that the defect held. A relaxation stops, often at its first step in the second functional, once it is predicted to gain under 4 meV more in the first or 8 meV in the second, and that gain is counted. One that runs out of steps may have up to 50 meV left. The size correction (after Kumagai and Oba) uses a static permittivity of 18 to 36 by axis.", "Only the nearest neighbours are listed, so longer bonds may be left out.", "A shallow level's depth isn't the hybrid's own, since the model takes its mass and permittivity from the study in r²SCAN."], "caution": "Some of these results are doubtful; see the notes after them.", "structure": {"cell": {"a": 15.57, "b": 3.944, "c": 7.37, "beta": 108.85}, "sites": [["Ba", "4i", 0.1223, 0, 0.5443], ["Mg", "2a", 0, 0, 0], ["Ga", "4i", 0.3335, 0, 0.0152], ["P", "4i", 0.214, 0, 0.1839], ["P", "4i", 0.4794, 0, 0.2307]], "relaxed_in": "r²SCAN", "starting_structure": "a calculated one from the Alexandria database"}, "values": {"host_band_gap_eV": 0.97, "stable_charges": [1, 0], "transition_levels": [{"charges": "+1/0", "above_valence_band_eV": 0.96, "below_conduction_band_eV": 0.01, "kind": "shallow donor"}]}, "ground_state": {"method": "r²SCAN", "program": "our DFT code", "energy_above_hull_meV_per_atom": 72, "magnetic_order": "none"}, "notes_on_the_results": {"notes": ["VASP then ran DD-RSH-CAM on two of the defect's structures and on the perfect cell, with the atoms held. Those are the states that were stable in r²SCAN or might become so, with any other spin that lay lowest in PBEsol but that neither of the two could hold, and the hybrid hasn't tested any other charge. The valence-band top is the perfect cell's highest level, moved by r²SCAN's step from its k-point to the true top, and the gap of 1.0 eV is DD-RSH-CAM's by our DFT code. DD-RSH-CAM's share of exact exchange falls from 100% at short range to 10% at long range, which is the inverse of the crystal's electronic permittivity, and is half way between at 0.4 Å.", "As the Fermi level rises through the gap, the defect's charge goes from +1 to 0. (+1/0) is shallow: no deeper state of its electron was found, and a hydrogen-like model with a calculated band mass of 0.45 free-electron masses binds it by roughly 0.011 eV. No negative state was found to be stable in the gap.", "Counting from the valence-band top, the study from r²SCAN's energies, in HSE06's gap of 0.9 eV, has (+1/0) shallow, about 0.011 eV from the conduction-band bottom by a hydrogen-like model.", "At a charge of +1, it has 7 P at 3.00 to 3.56 Å, 3 Ba at 3.57 to 4.00 Å, 1 Mg at 3.70 Å and 2 Ga at 3.72 Å, where Ba had 7 P at 3.29 to 3.40 Å, 3 Ba at 3.65 to 3.94 Å, 3 Ga at 3.67 to 3.94 Å and 1 Mg at 3.84 Å (of which 1 Ga is now 4.20 Å away), and lies 0.3 Å off the site.", "In DD-RSH-CAM some of the charge is in a band at a charge of 0, so that state is left out.", "Where La has a partly filled d or f shell, its levels are less sure, since its structures and spins come from semilocal functionals, and a hybrid too can misplace such a shell. At a charge of −1 the extra electrons spread widely from each of the search's usual starting structures that settled in PBEsol, whose conduction band lies too low. So four distorted starting structures were relaxed again at a k-point where that band lies 0.29 eV higher. None gave a settled structure with those electrons localised in the gap. A DX centre isn't ruled out.", "These further numbers aren't settled. A state at a charge of 0 isn't counted, since some of the charge is in a band. If it is counted, then by DD-RSH-CAM's own states, at +1 and 0, (+1/0) lies 0.12 eV inside the conduction band. The energy of so spread an electron depends on the cell. At its one k-point, the perfect crystal's lowest empty level lies 0.44 eV above the conduction-band bottom, and the electron gains up to 0.18 eV by exchange with itself.", "The remaining notes are on the crystal's structure and ground state.", "At its size, the gap in r²SCAN is typically 20 to 40% too narrow, by our tests, and can be under half the real one."]}, "run_times": {"this_property": ["Our DFT code, r²SCAN DFPT permittivity and Born charges with their ground state (9 atoms, 135 k-points, 450-point k-mesh for the density and further k-points of its own for the field's response): 1.7 min on 16 vCPUs (AMD EPYC).", "Our DFT code, RPA@r²SCAN dielectric matrix at one q-point with its ground state (9 atoms, 4 k-points, 893 empty bands, 150 eV screening cutoff): 21 s on 16 vCPUs (Intel Xeon).", "Our DFT code, DD-RSH-CAM single point (9 atoms, 80 k-points): 96 s on 16 vCPUs (Intel Xeon).", "Our DFT code, DD-RSH-CAM's screened stand-in single point with band energies (9 atoms, 80 k-points, bands at 5 k-points): 2.9 min on 16 vCPUs (AMD EPYC).", "Our DFT code, r²SCAN single point (9 atoms, 48 k-points): 11 s on 4 vCPUs (AMD EPYC).", "Our DFT code, HSE06 single point with band energies (9 atoms, 80 k-points, bands at 5 k-points): 2.4 min on 16 vCPUs (AMD EPYC).", "Our DFT code, r²SCAN single point with band energies (9 atoms, 96 k-points, bands at 4 k-points): 13 s on 4 vCPUs (AMD EPYC).", "Our DFT code, r²SCAN DFPT Γ-point phonons, permittivity and Born charges with their ground state (9 atoms, 135 k-points, 450-point k-mesh for the density and further k-points of its own for the field's response): 72 s on 16 vCPUs (AMD EPYC).", "pydefect, finite-size charge corrections, 10 runs: 2 to 3 s each on 4 vCPUs (AMD EPYC), summing to 26 s.", "Its runs, timed or not, include those on the perfect crystal, and the semilocal search for the defect's structures."]}}